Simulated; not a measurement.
{"formula": "SrAu4Sn6", "space_group": "I-42m", "property": "Mössbauer parameters", "of": {"nucleus": "197Au"}, "method": {"name": "r²SCAN", "program": "dft", "known_error": "Those of linear gold(I) were 11 to 38% too small, and those of square-planar gold(III) up to 1.9 mm/s off, most of all where the measured one is near zero."}, "notes": ["Spin–orbit coupling is left out, which can move the gradients at and beside Au and Sn. In our tests it moved some heavy elements' by next to nothing, and Bi's in Bi₂Se₃ by over half.", "The line was fitted to shifts from −1.47 to +2.45 mm/s, so one outside that range may be further off.", "The remaining notes are on the crystal's structure and ground state.", "r²SCAN puts grey tin, the reference for Sn, about 0.1 eV per atom too far below white tin, the metal (against the real difference in Mehl et al., arXiv:2010.07168). So a metal's formation energy can be about 0.1 eV too high for each Sn atom, as our fit to measured intermetallics also finds, with a wide scatter. That changes its energy above the hull only where elemental Sn is a competing phase."], "structure": {"cell": {"a": 7.604, "c": 9.903}, "sites": [["Sr", "2a", 0, 0, 0], ["Au", "8i", 0.2218, 0.2218, 0.3954], ["Sn", "4c", 0, 0.5, 0], ["Sn", "8i", 0.1438, 0.1438, 0.6659]], "relaxed_in": "r²SCAN", "starting_structure": "a calculated one from the Alexandria database"}, "values": {"sites": {"Au": {"isomer_shift_mm_per_s": null, "quadrupole_splitting_mm_per_s": -0.95, "Vzz_1e21_V_per_m2": -8.94, "asymmetry": 0.14, "Vzz_axis": "towards a neighbouring Sn"}}}, "ground_state": {"method": "r²SCAN", "program": "dft", "energy_above_hull_meV_per_atom": 76, "magnetic_order": "none"}, "notes_on_the_results": {"notes": ["The parameters are for atoms at rest. Velocities are for the γ ray of 77.3 keV. The splitting has the sign of eQVzz, for the ground level's tabulated quadrupole moment Q of +547 mb (Stone, IAEA, INDC(NDS)-0833, 2021).", "At Au the isomer shift comes out as +3.81 mm/s.", "By Löwdin's projections in the DFT code, Au's d orbitals hold 9.61 electrons, and dxy + dx²−y² − (dxz + dyz)/2 − dz² is +0.02, with z along the axis of Vzz. These counts move charge from anions to cations, so they compare only between sites with like neighbours, and to about 0.03 electron. A positive imbalance makes Vzz more positive, but uneven p orbitals, which aren't counted, often outweigh it.", "The isomer shift is against a source in Pt, from the density at the nucleus by a straight line that is fitted to the measured shifts of 12 sites. It misses those by nearly a fifth of their range, so the shift isn't given as a value."]}, "run_times": {"this_property": ["r²SCAN single point with electric field gradients (11 atoms, 9×9×9 k-mesh): 53 s on 4 vCPUs (Intel Xeon).", "r²SCAN single point with electric field gradients on a coarser k-mesh as a check (11 atoms, 7×7×7 k-mesh): 80 s on 4 vCPUs (Intel Xeon).", "r²SCAN single point (11 atoms, 7×7×7 k-mesh): 42 s on 4 vCPUs (Intel Xeon).", "Together these used 12 vCPU-minutes."]}}